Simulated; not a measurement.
{"formula": "Sr3Mg2Cu2P4", "space_group": "P-3m1", "property": "band gap", "method": {"name": "HSE06, without phonons or spin–orbit coupling, but for the values that name the coupling", "program": "dft", "known_error": "In our tests on 80 compounds of Cu or Ag, HSE06 missed the measured gap by 0.35 eV on average, and was usually too narrow."}, "structure": {"cell": {"a": 4.19, "c": 15.743}, "sites": [["Sr", "1a", 0, 0, 0], ["Sr", "2c", 0, 0, 0.2664], ["Mg", "2d", "1/3", "2/3", 0.4406], ["Cu", "2d", "1/3", "2/3", 0.8665], ["P", "2d", "1/3", "2/3", 0.1332], ["P", "2d", "1/3", "2/3", 0.6093]], "relaxed_in": "r²SCAN", "starting_structure": "a calculated one, made by putting other elements into a structure from the Materials Project or the Crystallography Open Database and relaxing it with the learned potential PET-OMat"}, "values": {"band_gap_eV": 0.98, "gap_type": "indirect", "valence_top_at": "Γ", "conduction_bottom_at": "L", "least_direct_gap_eV": 1.65, "least_direct_gap_at": "Γ", "band_gap_with_spin_orbit_eV": 0.96}, "ground_state": {"method": "r²SCAN", "program": "dft", "energy_above_hull_meV_per_atom": 11, "band_gap_eV": 0.5, "magnetic_order": "none"}, "notes_on_the_results": {"notes": ["The gap with spin–orbit coupling is HSE06's, less the 0.02 eV that the coupling takes from the gap in r²SCAN on this structure."]}, "run_times": {"this_property": ["HSE06 single point with band energies (11 atoms, 98 k-points, bands at 2 k-points): 29 s on 16 vCPUs (AMD EPYC).", "r²SCAN+SOC single point with band energies (11 atoms, 98 k-points, with a search for the band edges over many further k-points): 9 s on 16 vCPUs (AMD EPYC).", "Together these used 10 vCPU-minutes.", "Of these, the runs added for a study of the band edges with spin–orbit coupling (methods run: r²SCAN+SOC) used 2.4 vCPU-minutes.", "A calculation may also rest on runs that weren't added for it."]}}